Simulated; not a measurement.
{"formula": "BaIn2ZrF8", "space_group": "P2/m", "property": "large polarons", "method": {"name": "r²SCAN, by Fröhlich's model and Feynman's solution of it, from the band masses, the Born charges and the vibrations at Γ", "program": "dft", "known_error": "In our tests on six simple semiconductors and halides, the electrons' coupling lay within 20% of the value that follows from measurements in five (listed by Devreese, arXiv:cond-mat/0004497) and was half of it in CuCl (whose measured phonon we took from memory), and holes, edges of d or f bands and compounds of Pb, Bi or Po weren't tested."}, "notes": ["Spin–orbit coupling is left out. Where an edge is made of the levels of In, other than s levels, it can change that carrier's mass severalfold, and the other values change with the mass.", "Masses are in electron masses, at the polar phonons' energy from each band edge, and α is the Fröhlich coupling. The model leaves out short-range forces, which can trap a carrier whatever its α.", "Here k is in the reciprocal vectors of the cell that is given.", "The remaining notes are on the crystal's structure and ground state.", "The gap of a halide in r²SCAN is typically 25 to 35% too narrow, by our tests."], "caution": "Some of these results are doubtful; see the notes after them.", "structure": {"cell": {"a": 4.401, "b": 7.918, "c": 6.483, "beta": 93.52}, "sites": [["Ba", "1a", 0, 0, 0], ["In", "2l", 0.5, 0.2493, 0.5], ["Zr", "1b", 0, 0.5, 0], ["F", "2m", 0.4981, 0, 0.2471], ["F", "2n", 0.389, 0.5, 0.1775], ["F", "4o", 0.101, 0.3014, 0.8141]], "relaxed_in": "r²SCAN", "starting_structure": "a calculated one from the Alexandria database"}, "values": {"electron_frohlich_coupling": null, "electron_polaron_binding_meV": null, "electron_polaron_mass_m_e": null, "hole_frohlich_coupling": null, "hole_polaron_binding_meV": null, "hole_polaron_mass_m_e": null, "mean_longitudinal_polar_phonon_meV": null}, "ground_state": {"method": "r²SCAN", "program": "dft", "energy_above_hull_meV_per_atom": 141, "magnetic_order": "none"}, "notes_on_the_results": {"notes": ["A vibration at Γ is imaginary, at 110i cm⁻¹, so the crystal would distort. That vibration's kinetic energy is 80% F and 19% Zr.", "ε∞ is 2.98. What follows is for the undistorted crystal, and leaves out any vibration that stays imaginary with the long wave's own field. By the others, 1/ε∞ − 1/ε₀, as a mean over directions, is 0.315. The longitudinal polar modes that screen most lie between 9 and 66 meV. One mean stands for them only roughly. Of all this, only ε∞ counts as a value.", "Electrons, at the zone-boundary point k = (0.5, 0, 0): the conductivity mass is 0.69, and α uses ⟨√m⟩² = 0.76. Summed over the polar modes, α is 6.37, and with a mean phonon of 29 meV the length √(ħ/2mω) is 13.2 Å. The polaron is bound by 208 meV, and its mass is 12. With the band's anisotropy, the coupling is taken to add to the polaron's mass as α = 7.29 would in a round band. By direction and band, the masses run from about 0.38 to 1.2 or more, so one mass stands for them only roughly. The polaron's binding and mass are unsure, since so strongly coupled a carrier may well trap itself and hop, which a large polaron's model doesn't describe. None of these numbers for the electrons counts as a value, since the crystal would distort.", "Holes, at the zone-boundary point k = (0.5, 0, −0.5): the conductivity mass is 1.4, and α uses ⟨√m⟩² = 1.6. Summed over the polar modes, α is 9.30, and with a mean phonon of 29 meV the length √(ħ/2mω) is 9.1 Å. The polaron is bound by 346 meV, and its mass is 220. With the band's anisotropy, the coupling is taken to add to the polaron's mass as α = 10.64 would in a round band. By direction and band, the masses run from about 0.88 to 4.6 or more, so one mass stands for them only roughly. The polaron's binding and mass are unsure, since so strongly coupled a carrier may well trap itself and hop, which a large polaron's model doesn't describe. None of these numbers for the holes counts as a value, since the crystal would distort."]}, "run_times": {"this_property": ["r²SCAN DFPT Γ-point phonons, permittivity and Born charges with their ground state (12 atoms, 72 k-points, further k-points of its own for the field's response): 73 s on 16 vCPUs (Intel Xeon).", "r²SCAN single point with band energies, 2 runs (12 atoms, 40 k-points, bands at 105 k-points): 12 to 13 s each on 16 vCPUs (Intel Xeon).", "Together these used 26 vCPU-minutes."]}}